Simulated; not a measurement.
{"formula": "ScAl2CON", "space_group": "R-3m", "property": "elastic stiffness", "method": {"name": "r²SCAN, from the stresses under strains of about 1% with the atoms relaxed, at 0 K", "program": "dft", "known_error": "In our tests of r²SCAN on semiconductors and insulators without moments, the bulk modulus was typically 6% from the measured one (167 crystals), and the shear modulus 4%, mostly too high (57)."}, "notes": ["The constants are the independent ones, in Voigt's notation, with x along a and y in the plane of a and b.", "The first three moduli are a polycrystal's, as Hill's means of Reuss's and Voigt's bounds, and they give the sound speeds and the Debye temperature. The hydrostatic bulk modulus is a single crystal's, in the limit of zero pressure. The minimum conductivity is Cahill's estimate of what vibrations alone would carry in the same solid fully disordered, at high temperature, and isn't the crystal's.", "An elastically stable crystal can still have unstable vibrations."], "caution": "The crystal's structure or ground state is in some doubt; see the notes after the results.", "structure": {"cell": {"a": 3.226, "c": 44.404}, "sites": [["Sc", "3a", 0, 0, 0], ["Sc", "3b", 0, 0, 0.5], ["Al", "6c", 0, 0, 0.1172], ["Al", "6c", 0, 0, 0.2686], ["C", "6c", 0, 0, 0.1996], ["O", "6c", 0, 0, 0.3104], ["N", "6c", 0, 0, 0.0734]], "relaxed_in": "r²SCAN", "starting_structure": "a calculated one from the Materials Cloud three-dimensional crystals database, as copied in the data set Massive Atomic Diversity"}, "values": {"bulk_modulus_GPa": 192, "shear_modulus_GPa": 135, "young_modulus_GPa": 327, "poisson_ratio": 0.22, "elastically_stable": true, "elastic_constants_GPa": {"C11": 394, "C12": 104, "C13": 108, "C33": 309, "C44": 137, "C14": -10.5}, "density_g_per_cm3": 3.51, "hydrostatic_bulk_modulus_GPa": 191, "bulk_modulus_bounds_GPa": [191, 193], "shear_modulus_bounds_GPa": [134, 136], "universal_anisotropy_index": 0.08, "bulk_over_shear_modulus": 1.43, "young_moduli_along_x_y_z_GPa": [343, 343, 262], "linear_compressibilities_along_x_y_z_per_TPa": [1.54, 1.54, 2.16], "longitudinal_sound_speed_km_per_s": 10.3, "transverse_sound_speed_km_per_s": 6.19, "mean_sound_speed_km_per_s": 6.85, "debye_temperature_K": 914, "minimum_lattice_thermal_conductivity_W_per_m_K": 2.5}, "ground_state": {"method": "r²SCAN", "program": "dft", "energy_above_hull_meV_per_atom": 24, "magnetic_order": "none"}, "notes_on_the_results": {"notes": ["The remaining notes are on the crystal's structure and ground state.", "In r²SCAN, a gap as narrow as this crystal's is often half the real one, or less."]}, "run_times": {"this_property": ["r²SCAN relaxation in a fixed cell for the elastic constants, 4 runs (12 atoms, 18×18×18 k-mesh): from 2.6 min (5 steps) to 4.4 min (6 steps) on 16 vCPUs (AMD EPYC), summing to 15 min."]}}